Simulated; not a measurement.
{"series": "Binding of L, with a charge of −1, to give Zr(IV) with 1 × L, at a net charge of +3", "what_changes": "the ligand L", "about": "These values are gathered from the members' own records, and the series may have further members that aren't given here. A pair of members is compared in the methods that have both. The methods disagree on it if two put it in opposite orders, each by more than any stated margin, and it's otherwise too close to tell if one is within that margin. Signs are counted likewise. A percentage is null where the mean size is within the margin. Agreement between methods doesn't show that they're right.", "quantities": [{"quantity": "log₁₀ K of binding, with 12 outer waters", "methods_and_checks": ["Single points in def2-TZVPD and SMD water, with any CCSD(T) in a local approximation (DLPNO) and near its basis limit, on B3LYP-D4's structures and vibrations of the lowest forms that a learned potential proposed, at 25 °C. Any CCSD(T) has ωB97M-V's outer waters. All methods share their arrangements, which scatter by about 6 kJ/mol a solute, so small differences between members may be chance. Against 553 binding constants that were measured, or follow from measured constants, ωB97M-V's values with 12 outer waters were 2.5 powers of ten off on average (50% of their mean size), with a mean error of +1.8. The other methods' average misses were: PBE0-D3(BJ) 3.3, r²SCAN-D4 2.9, CCSD(T) 2.5 (on 131). Between like-charged cases that differ only in the ion or the ligand, the 2741 changes were off by 67% of their measured mean size, and 92% of the 1754 of a power of ten or more had the right sign. Within one oxidation state, the 2708 changes were off by 67% of their measured mean size, and 92% of the 1736 of a power of ten or more had the right sign. The check of ωB97M-V, whose marks were 2 powers of ten, 50% and 85%, was missed."], "members": [{"member": "chloride, as Cl⁻", "note": "[Zr(H₂O)₈]⁴⁺ + Cl⁻ ⇌ [ZrCl(H₂O)₇]³⁺ + H₂O.", "ωB97M-V": 0.7, "PBE0-D3(BJ)": 0.7, "r²SCAN-D4": 0.4, "CCSD(T)": 3.9}, {"member": "fluoride, as F⁻", "note": "[Zr(H₂O)₈]⁴⁺ + F⁻ ⇌ [ZrF(H₂O)₇]³⁺ + H₂O.", "ωB97M-V": 10.4, "PBE0-D3(BJ)": 10.0, "r²SCAN-D4": 10.2, "CCSD(T)": 13.2}], "agreement": {"margin": 0.5, "all methods": {"on_each_member's_sign": {"agree": 1, "disagree": 0, "too_close_to_tell": 1}, "on_each_pair's_order": {"agree": 1, "disagree": 0}}, "PBE0-D3(BJ) against ωB97M-V": {"on_each_member's_sign": {"agree": 2, "disagree": 0}, "on_each_pair's_order": {"agree": 1, "disagree": 0}, "mean_difference": -0.2, "mean_absolute_difference_as_percent_of_the_mean_size": 3.6, "mean_absolute_difference_in_changes_between_members_as_percent_of_their_mean_size": 4.1}, "r²SCAN-D4 against ωB97M-V": {"on_each_member's_sign": {"agree": 1, "disagree": 0, "too_close_to_tell": 1}, "on_each_pair's_order": {"agree": 1, "disagree": 0}, "mean_difference": -0.25, "mean_absolute_difference_as_percent_of_the_mean_size": 4.5, "mean_absolute_difference_in_changes_between_members_as_percent_of_their_mean_size": 1.0}, "CCSD(T) against ωB97M-V": {"on_each_member's_sign": {"agree": 2, "disagree": 0}, "on_each_pair's_order": {"agree": 1, "disagree": 0}, "mean_difference": 3.0, "mean_absolute_difference_as_percent_of_the_mean_size": 54.1, "mean_absolute_difference_in_changes_between_members_as_percent_of_their_mean_size": 4.1}}}, {"quantity": "log₁₀ K of binding, with no outer waters", "methods_and_checks": ["Single points in def2-TZVPD and SMD water, with any CCSD(T) in a local approximation (DLPNO) and near its basis limit, on B3LYP-D4's structures and vibrations of the lowest forms that a learned potential proposed, at 25 °C. Each species' form was chosen by ωB97M-V, allowing for outer waters, and so needn't be its lowest without them, or in another method. Against 553 binding constants that were measured, or follow from measured constants, ωB97M-V's values with no outer waters were 9.3 powers of ten off on average (185% of their mean size), with a mean error of +9.3. The other methods' average misses were: PBE0-D3(BJ) 10.0, r²SCAN-D4 10.1, LC-ωPBE-D3(BJ) 10.4, CCSD(T) 9.1 (on 188). Between like-charged cases that differ only in the ion or the ligand, the 2741 changes were off by 121% of their measured mean size, and 93% of the 1754 of a power of ten or more had the right sign. Within one oxidation state, the 2708 changes were off by 120% of their measured mean size, and 93% of the 1736 of a power of ten or more had the right sign. The check of ωB97M-V, whose marks were 2 powers of ten, 50% and 85%, was missed."], "members": [{"member": "chloride, as Cl⁻", "note": "[Zr(H₂O)₈]⁴⁺ + Cl⁻ ⇌ [ZrCl(H₂O)₇]³⁺ + H₂O.", "ωB97M-V": 7.5, "PBE0-D3(BJ)": 8.7, "r²SCAN-D4": 8.8, "LC-ωPBE-D3(BJ)": 7.9, "CCSD(T)": 10.7}, {"member": "fluoride, as F⁻", "note": "[Zr(H₂O)₈]⁴⁺ + F⁻ ⇌ [ZrF(H₂O)₇]³⁺ + H₂O.", "ωB97M-V": 27.4, "PBE0-D3(BJ)": 27.6, "r²SCAN-D4": 29.3, "LC-ωPBE-D3(BJ)": 26.3, "CCSD(T)": 30.2}], "agreement": {"margin": 0.5, "all methods": {"on_each_member's_sign": {"agree": 2, "disagree": 0}, "on_each_pair's_order": {"agree": 1, "disagree": 0}}, "PBE0-D3(BJ) against ωB97M-V": {"on_each_member's_sign": {"agree": 2, "disagree": 0}, "on_each_pair's_order": {"agree": 1, "disagree": 0}, "mean_difference": 0.7, "mean_absolute_difference_as_percent_of_the_mean_size": 4.0, "mean_absolute_difference_in_changes_between_members_as_percent_of_their_mean_size": 5.0}, "r²SCAN-D4 against ωB97M-V": {"on_each_member's_sign": {"agree": 2, "disagree": 0}, "on_each_pair's_order": {"agree": 1, "disagree": 0}, "mean_difference": 1.6, "mean_absolute_difference_as_percent_of_the_mean_size": 9.2, "mean_absolute_difference_in_changes_between_members_as_percent_of_their_mean_size": 3.0}, "LC-ωPBE-D3(BJ) against ωB97M-V": {"on_each_member's_sign": {"agree": 2, "disagree": 0}, "on_each_pair's_order": {"agree": 1, "disagree": 0}, "mean_difference": -0.35, "mean_absolute_difference_as_percent_of_the_mean_size": 4.3, "mean_absolute_difference_in_changes_between_members_as_percent_of_their_mean_size": 7.5}, "CCSD(T) against ωB97M-V": {"on_each_member's_sign": {"agree": 2, "disagree": 0}, "on_each_pair's_order": {"agree": 1, "disagree": 0}, "mean_difference": 3.0, "mean_absolute_difference_as_percent_of_the_mean_size": 17.2, "mean_absolute_difference_in_changes_between_members_as_percent_of_their_mean_size": 2.0}}}, {"quantity": "the product's shortest bond from the centre to that ligand, in Å", "methods_and_checks": ["B3LYP-D4 in C-PCM water, with no outer waters. Each species' form was chosen by ωB97M-V, allowing for outer waters, and so needn't be its lowest without them, or in another method."], "members": [{"member": "chloride, as Cl⁻", "note": "In [ZrCl(H₂O)₇]³⁺.", "B3LYP-D4": 2.467}, {"member": "fluoride, as F⁻", "note": "In [ZrF(H₂O)₇]³⁺.", "B3LYP-D4": 1.95}]}]}